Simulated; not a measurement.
{"formula": "Ag3Al4", "space_group": "R3m", "property": "electric field gradients and quadrupole couplings", "method": {"name": "r²SCAN", "program": "dft", "known_error": "In our tests on 74 crystals, 83 quadrupole couplings of various elements lay typically 10% from the measured ones, and within 25% four times in five, though small ones can be far off."}, "notes": ["The gradients are for atoms at rest. Vzz is the tensor's principal value of largest size. A coupling is the size of eQVzz/h, for the isotope's tabulated quadrupole moment Q (Stone, IAEA, INDC(NDS)-0833, 2021). A site's number counts its element's sites in the structure's order."], "caution": "Some of these results are doubtful; see the notes after them.", "values": {"sites": {"Ag1": {"Vzz_1e21_V_per_m2": -1.1, "asymmetry": 0.0}, "Ag2": {"Vzz_1e21_V_per_m2": 0.89, "asymmetry": 0.0}, "Ag3": {"Vzz_1e21_V_per_m2": -0.44, "asymmetry": 0.0}, "Al1": {"Vzz_1e21_V_per_m2": -0.77, "asymmetry": 0.0, "Vzz_axis": "along c", "isotope": "27Al", "quadrupole_coupling_size_MHz": 2.72, "highest_NQR_line_MHz": 0.815}, "Al2": {"Vzz_1e21_V_per_m2": -0.99, "asymmetry": 0.0, "Vzz_axis": "along c", "isotope": "27Al", "quadrupole_coupling_size_MHz": 3.5, "highest_NQR_line_MHz": 1.05}, "Al3": {"Vzz_1e21_V_per_m2": -0.71, "asymmetry": 0.0, "Vzz_axis": "along c", "isotope": "27Al", "quadrupole_coupling_size_MHz": 2.5, "highest_NQR_line_MHz": 0.751}, "Al4": {"Vzz_1e21_V_per_m2": -0.73, "asymmetry": 0.0, "Vzz_axis": "along c", "isotope": "27Al", "quadrupole_coupling_size_MHz": 2.58, "highest_NQR_line_MHz": 0.774}}}, "structure": {"cell": {"a": 2.912, "c": 46.988}, "sites": [["Ag", "3a", 0, 0, 0], ["Ag", "3a", 0, 0, 0.1453], ["Ag", "3a", 0, 0, 0.4277], ["Al", "3a", 0, 0, 0.286], ["Al", "3a", 0, 0, 0.5723], ["Al", "3a", 0, 0, 0.7144], ["Al", "3a", 0, 0, 0.8585]], "relaxed_in": "r²SCAN", "starting_structure": "a calculated one from the Alexandria database"}, "ground_state": {"method": "r²SCAN", "program": "dft", "energy_above_hull_meV_per_atom": 22, "magnetic_order": "none"}, "notes_on_the_results": {"notes": ["By Löwdin's projections, Al1's p orbital along the axis of Vzz holds 0.84 electrons, and the two across it 0.71 each on average; Al2's p orbital along the axis of Vzz holds 0.70 electrons, and the two across it 0.67 each on average; Al4's p orbital along the axis of Vzz holds 0.84 electrons, and the two across it 0.71 each on average. These counts move charge from anions to cations, so they compare only between sites with like neighbours, and to about 0.03 electron. In our tests an imbalance of under 0.2 electron followed the gradient poorly.", "At Ag1, Ag2 and Ag3, a coarser mesh of k-points may change the gradient by up to a quarter, or by 0.04 × 10²¹ V/m² where it is small.", "The remaining notes are on the crystal's structure and ground state.", "Another structure of this formula, one from Alexandria in space group R-3m, lies 8 meV per atom below the crystal."]}, "run_times": {"this_property": ["r²SCAN single point with electric field gradients (7 atoms, 4,096 k-points): 19 s on 16 vCPUs (Intel Xeon).", "r²SCAN single point with electric field gradients (7 atoms, 1,936 k-points): 57 s on 4 vCPUs (Intel Xeon).", "r²SCAN single point (7 atoms, 968 k-points): 47 s on 4 vCPUs (Intel Xeon).", "Together these used 12 vCPU-minutes."]}}